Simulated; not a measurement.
{"formula": "Ag3AuSe2", "space_group": "I4_132", "property": "point defect", "of": {"defect": "Se vacancy"}, "method": {"name": "HSE06 supercell at one k-point, with the atoms held where r²SCAN left them after a search in PBEsol, and corrected for its size", "program": "VASP 6.6.1, with our DFT code for the band gap and the permittivities, and pydefect 0.10.1 for the correction", "known_error": "Seven anion vacancies' levels were 0.5 eV from measured ones on average."}, "notes": ["Only the nearest neighbours are listed, so longer bonds may be left out.", "The remaining notes are on the crystal's structure and ground state.", "r²SCAN puts Cu's and Ag's filled d levels too high, so such a compound's gap is typically 0.6 to 1.1 eV too narrow, and can close."], "caution": "Some of these results are doubtful; see the notes after them.", "structure": {"cell": {"a": 10.036}, "sites": [["Ag", "24f", 0.3708, 0, 0.25], ["Au", "8a", 0.125, 0.125, 0.125], ["Se", "16e", 0.2675, 0.2675, 0.2675]], "relaxed_in": "r²SCAN", "starting_structure": "a measured one from the Crystallography Open Database"}, "values": {"host_band_gap_eV": 0.89, "stable_charges": [0], "further_charges_may_be_stable": true, "transition_levels": []}, "ground_state": {"method": "r²SCAN", "program": "our DFT code", "energy_above_hull_meV_per_atom": 0, "magnetic_order": "none"}, "notes_on_the_results": {"notes": ["Charges from +2 to 0 were calculated, in a supercell of 48 atoms whose images lie 10.0 Å apart. There, at one mean-value k-point, away from Γ, VASP relaxed five defect structures with PBEsol, and then, with r²SCAN, the best at each charge that the defect held. A relaxation stops, often at its first step in the second functional, once it is predicted to gain under 4 meV more in the first or 8 meV in the second, and that gain is counted. One that runs out of steps may have up to 50 meV left. The size correction (after Kumagai and Oba) uses a static permittivity of 21, from our DFT code's perturbation theory with r²SCAN. That functional gives this crystal a direct gap of only 0.43 eV, so the permittivity is a rough one, from a coarse k-mesh that avoids the points of high symmetry.", "VASP then ran HSE06 on one of the defect's structures and on the perfect cell, with the atoms held. Those are the states that were stable in r²SCAN or might become so, and the hybrid hasn't tested any other charge. The valence-band top is the perfect cell's highest level, moved by r²SCAN's step from its k-point to the true top, and the gap of 0.9 eV is HSE06's by our DFT code. These values leave out spin–orbit coupling, which widens the ground state's gap by 0.02 eV.", "The defect is neutral at every Fermi level, with no level found in the gap. No positive state was found to be stable in the gap. No negative state was found to be stable in the gap.", "Counting from the valence-band top, the study from r²SCAN's energies, in the same gap, has no level in the gap.", "At a charge of 0, one Ag atom nearby moves 1.1 Å towards the site, and then has 2 Au at 2.73 to 3.05 Å, 1 Se at 2.74 Å and 4 Ag at 2.80 to 2.96 Å, while 2 other Ag atoms move 1.1 Å towards the site.", "No run was made at a negative charge, since the search stops where PBEsol shows no level of the defect's own for more electrons, so such a state isn't ruled out.", "The remaining notes are on the crystal's structure and ground state.", "The ground state's band edges weren't searched for again with spin–orbit coupling, so its gap with that may be too wide."]}, "run_times": {"this_property": ["Our DFT code, HSE06 single point, 2 runs (24 atoms, 3×3×3 k-mesh): 1.7 min each on 16 vCPUs (AMD EPYC).", "Our DFT code, r²SCAN single point with band energies (24 atoms, 32 k-points, bands at 4 k-points): 22 s on 4 vCPUs (AMD EPYC).", "Our DFT code, r²SCAN DFPT permittivity and Born charges with their ground state (24 atoms, 3×3×3 k-mesh): 12 min on 16 vCPUs (AMD EPYC).", "Our DFT code, r²SCAN DFPT Γ-point phonons with their ground state (24 atoms, 3×3×3 k-mesh): 35 min on 16 vCPUs (AMD EPYC).", "pydefect, finite-size charge corrections, 3 runs: 2 to 3 s each on 4 vCPUs (AMD EPYC), summing to 8 s.", "Its runs, timed or not, include those on the perfect crystal, and the semilocal search for the defect's structures."]}}